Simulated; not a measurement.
{"formula": "Ti5TaRu6", "space_group": "Immm", "property": "electric field gradients and quadrupole couplings", "method": {"name": "r²SCAN", "program": "dft", "known_error": "In our tests on 74 crystals, 83 quadrupole couplings of various elements lay typically 10% from the measured ones, and within 25% four times in five, though small ones can be far off."}, "notes": ["The gradients are for atoms at rest. Vzz is the tensor's principal value of largest size. A coupling is the size of eQVzz/h, for the isotope's tabulated quadrupole moment Q (Stone, IAEA, INDC(NDS)-0833, 2021). A site's number counts its element's sites in the structure's order.", "Spin–orbit coupling is left out, which can move the gradients at and beside Ta. In our tests it moved some heavy elements' by next to nothing, and Bi's in Bi₂Se₃ by over half."], "caution": "Some of these results are doubtful; see the notes after them.", "values": {"sites": {"Ti1": {"Vzz_1e21_V_per_m2": -0.46, "asymmetry": 0.65, "Vzz_axis": "along b", "isotope": "49Ti", "quadrupole_coupling_size_MHz": 2.72, "highest_NQR_line_MHz": 0.556}, "Ti2": {"Vzz_1e21_V_per_m2": 0.22, "asymmetry": 0.75, "Vzz_axis": "along b", "isotope": "49Ti", "quadrupole_coupling_size_MHz": 1.31, "highest_NQR_line_MHz": 0.264}, "Ti3": {"Vzz_1e21_V_per_m2": 0.03}, "Ta": {"Vzz_1e21_V_per_m2": -0.33, "asymmetry": 0.7, "isotope": "181Ta", "quadrupole_coupling_size_MHz": 25.5, "highest_NQR_line_MHz": 5.19}, "Ru1": {"Vzz_1e21_V_per_m2": 0.27, "asymmetry": 0.93, "isotope": "101Ru", "quadrupole_coupling_size_MHz": 2.97, "highest_NQR_line_MHz": 0.794}, "Ru2": {"Vzz_1e21_V_per_m2": 0.23, "asymmetry": 0.57, "isotope": "101Ru", "quadrupole_coupling_size_MHz": 2.59, "highest_NQR_line_MHz": 0.735}}}, "structure": {"cell": {"a": 4.359, "b": 6.163, "c": 13.073}, "sites": [["Ti", "2a", 0, 0, 0], ["Ti", "4i", 0, 0, 0.3319], ["Ti", "4j", 0.5, 0, 0.1672], ["Ta", "2d", 0.5, 0, 0.5], ["Ru", "4h", 0, 0.2519, 0.5], ["Ru", "8l", 0, 0.2491, 0.1671]], "relaxed_in": "r²SCAN", "starting_structure": "a calculated one from the Alexandria database"}, "ground_state": {"method": "r²SCAN", "program": "dft", "energy_above_hull_meV_per_atom": 0, "magnetic_order": "none"}, "notes_on_the_results": {"notes": ["At Ti2, a coarser mesh of k-points changes the gradient by 6%.", "At Ti3, a coarser mesh of k-points changes the gradient by 32%.", "At Ta, Ru1 and Ru2, a coarser mesh of k-points may change the gradient by up to a quarter, or by 0.04 × 10²¹ V/m² where it is small.", "At Ti3 the asymmetry comes out as 0.92, with Vzz along b, and 49Ti's coupling and highest NQR line as 0.15 and 0.029 MHz. Only Vzz is given as a value, and it shows only that the gradient is near zero, since in a metal so small a one may be mostly the k-mesh's noise.", "Where the asymmetry is near 1, Vzz's sign and axis say little."]}, "run_times": {"this_property": ["r²SCAN single point with electric field gradients (12 atoms, 1,125 k-points): 19 s on 16 vCPUs (AMD EPYC).", "r²SCAN single point with electric field gradients (12 atoms, 480 k-points): 27 s on 4 vCPUs (AMD EPYC).", "Together these used 6.9 vCPU-minutes."]}}